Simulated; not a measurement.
{"formula": "TiS3", "space_group": "P2_1/m", "property": "the optical frequencies, with the atoms that move in each", "method": {"name": "lattice dynamics at Γ, starting from the crystal as relaxed in r²SCAN", "program": "our DFT code", "run_in": "r²SCAN", "as_run": ["Our DFT code calculated the vibrations at Γ by perturbation theory in r²SCAN, for the relaxed crystal."], "in_general": "The harmonic frequencies at the zone centre of the primitive cell are calculated in the ground state's own method and magnetic order, for a metal or an insulator. They leave out the longitudinal shift, anharmonicity and the rest of the zone, so they can't show that a crystal is stable. Against 15 or more crystals' measurements, r²SCAN's and HSE06's highest frequency was typically 2 or 3% off, more if soft. Our DFT code gives the force constants, or VASP the forces on displaced atoms, from which our own scripts take them. The scripts impose the crystal's symmetry and the acoustic sum rule, and find the modes."}, "notes": ["Our DFT code calculated the vibrations at Γ by perturbation theory in r²SCAN, for the relaxed crystal."], "structure": {"cell": {"a": 5.037, "b": 3.415, "c": 9.045, "beta": 97.43}, "sites": [["Ti", "2e", 0.2157, 0.25, 0.3515], ["S", "2e", 0.0256, 0.25, 0.8154], ["S", "2e", 0.6221, 0.25, 0.8163], ["S", "2e", 0.7386, 0.25, 0.4514]], "relaxed_in": "r²SCAN", "starting_structure": "a measured one from the Crystallography Open Database"}, "values": {"lowest_optical_vibration_at_Γ_in_cm⁻¹": 82, "highest_vibration_at_Γ_without_the_longitudinal_shift_in_cm⁻¹": 573}, "notes_on_the_results": {"notes": ["Optical vibrations at Γ in cm⁻¹, each with the element that has the largest share of its kinetic energy: 82 (100% S), 83 (86% S), 90 (100% S), 102 (93% S), 114 (71% S), 119 (65% S), 168 (72% S), 198 (98% S), 213 (99% S), 223 (98% S), 263 (68% Ti), 270 (66% Ti), 288 (98% S), 297 (86% S), 300 (52% S), 303 (80% S), 321 (58% Ti), 367 (51% Ti), 399 (51% Ti), 569 (98% S), 573 (98% S). In a polar crystal these are the transverse frequencies.", "Each element's frequency in cm⁻¹, if one of its atoms moved in every primitive cell, all in step, with the other atoms held, as a root mean square over sites and directions: Ti 262 and S 274. That leaves out the forces between an atom and its own copies, the nearest 3.4 Å away, so an atom that moved alone could be far faster. The root mean square of all the frequencies at Γ, with the three acoustic ones as zero, is 271 cm⁻¹."]}, "run_times": {"this_calculation": ["Our DFT code, r²SCAN DFPT Γ-point phonons with their ground state (8 atoms, 252 k-points): 3.9 min on 16 vCPUs (Intel Xeon)."]}}